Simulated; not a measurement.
{"formula": "BaLaPt2As2", "space_group": "P-3m1", "property": "electric field gradients and quadrupole couplings", "method": {"name": "r²SCAN", "program": "dft", "known_error": "In our tests on 74 crystals, 83 quadrupole couplings of various elements lay typically 10% from the measured ones, and within 25% four times in five, though small ones can be far off."}, "notes": ["The gradients are for atoms at rest. Vzz is the tensor's principal value of largest size. A coupling is the size of eQVzz/h, for the isotope's tabulated quadrupole moment Q (Stone, IAEA, INDC(NDS)-0833, 2021).", "Spin–orbit coupling is left out, which can move the gradients at and beside Pt. In our tests it moved some heavy elements' by next to nothing, and Bi's in Bi₂Se₃ by over half."], "caution": "Some of these results are doubtful; see the notes after them.", "structure": {"cell": {"a": 4.353, "c": 8.902}, "sites": [["Ba", "1a", 0, 0, 0], ["La", "1b", 0, 0, 0.5], ["Pt", "2d", "1/3", "2/3", 0.2719], ["As", "2d", "1/3", "2/3", 0.7336]], "relaxed_in": "r²SCAN", "starting_structure": "a guess, made by putting other elements into a known structure and scaling its cell"}, "values": {"sites": {"Ba": {"Vzz_1e21_V_per_m2": -7.97, "asymmetry": 0.0, "isotope": "137Ba", "quadrupole_coupling_size_MHz": 45.5, "highest_NQR_line_MHz": 22.7}, "La": {"Vzz_1e21_V_per_m2": -1.94, "asymmetry": 0.0, "isotope": "139La", "quadrupole_coupling_size_MHz": 9.66, "highest_NQR_line_MHz": 2.07}, "Pt": {"Vzz_1e21_V_per_m2": null}, "As": {"Vzz_1e21_V_per_m2": -15.4, "asymmetry": 0.0, "Vzz_axis": "along c", "isotope": "75As", "quadrupole_coupling_size_MHz": 116, "highest_NQR_line_MHz": 57.9}}}, "ground_state": {"method": "r²SCAN", "program": "dft", "energy_above_hull_meV_per_atom": 0, "magnetic_order": "none"}, "notes_on_the_results": {"notes": ["In 10²¹ V/m², Vzz comes out as +29.6 (asymmetry 0.00) at Pt. That isn't given as a value, since it's what is left of large parts that cancel, on which our codes have disagreed.", "By Löwdin's projections, As's p orbital along the axis of Vzz holds 1.43 electrons, and the two across it 1.19 each on average. These counts move charge from anions to cations, so they compare only between sites with like neighbours, and to about 0.03 electron. In our tests such counts followed large changes of a gradient, but not always those of about 10%.", "At Ba and La, a coarser mesh of k-points may change the gradient by up to a quarter, or by 0.04 × 10²¹ V/m² where it is small."]}, "run_times": {"this_property": ["r²SCAN single point with electric field gradients (6 atoms, 3,087 k-points): 14 s on 16 vCPUs (AMD EPYC).", "r²SCAN single point with electric field gradients (6 atoms, 1,575 k-points): 13 s on 4 vCPUs (AMD EPYC).", "r²SCAN single point (6 atoms, 882 k-points): 12 s on 4 vCPUs (AMD EPYC).", "Together these used 5.4 vCPU-minutes."]}}